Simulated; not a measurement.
{"property": "hyperfine couplings of a paramagnetic defect, as ESR and ENDOR would see them", "host": "silicon", "formula": "Si", "defect": "Au on a site of Si next to N on a site of Si", "symbol": "Au_Si–N_Si", "charge": -1, "spin_S": "1/2", "method": "Every coupling is calculated by DFT, and not measured, in the plane-wave PAW program VASP 6.6.1 (a patched build), with the tensors as in Szász, Hornos, Marsman and Gali (Phys. Rev. B 88, 075202). Each is under its method's name: the screened hybrid HSE06; DD-PBE0, an unscreened hybrid with a share of 1/ε∞ = 0.089 of exact exchange (with ε∞ from HSE06 in our DFT code); the meta-GGA r²SCAN; or the GGA PBEsol. With less exact exchange a trapped carrier tends to spread further. The cell has 216 sites, on r²SCAN's lattice from our DFT code, with the Γ point alone, a cutoff of 400 eV and the PAW files Au, N and Si_GW. The starting structure and the spin came from an earlier search over sites, shapes and spins, in r²SCAN and HSE06 in our DFT code. That state was first relaxed more tightly in HSE06 in that program. HSE06 relaxed it at that spin, aiming at forces under 0.05 eV/Å. Each method was then made self-consistent at that one structure and spin, from HSE06's orbitals. To show the one k-point's error, which is probably smaller in the hybrids, PBEsol was also run on a 2×2×2 Monkhorst–Pack mesh. The contact term includes VASP's perturbative term for the core's polarisation at Au and N, which VASP finds with a GGA's potential in every method. It leaves out the frozen core's polarisation at Si. No quadrupole coupling is given for Au, as the field gradient there depends too much on the PAW file or on spin–orbit coupling. The calculation is scalar-relativistic, with no spin–orbit coupling, and so has no g shift and no orbital term. It has no vibrations either. Nuclear spins, moments and abundances are from EasySpin's table, after Stone (IAEA INDC(NDS)-0658 and 0650).", "lab_check": "For transition-metal guests' own nuclei, the method missed its check against 28 measured couplings: HSE06's median error in a coupling's size was 39%, with 8 within 30%. DD-PBE0's was 39%, r²SCAN's 51% and PBEsol's 48%. Even the 16 d³ and d⁵ ions of V to Fe, which have little orbital moment, were all too small in size in HSE06, by 30 to 57%. The 5 d⁷ and d⁸ ions of Co, Ni and Cu, whose orbital term is left out, were all too large, by 15 to 216%. For nuclei other than transition-metal guests' own, the method passed its check against 73 measured couplings of 45 centres: HSE06's median error in a coupling's size was 7%, with 65 within 30%. DD-PBE0's was 7%, r²SCAN's 10% and PBEsol's 19%. HSE06's median error in 16 measured quadrupole couplings' sizes was 8%, and 58 of 71 centres had the point group of their source's model. Signs weren't checked, and many of the measured values were read from abstracts or from others' tables. Another 8 measured centres have no finished calculation.", "known_error": "In tests in HSE06 on a few centres, the largest coupling of the atom with the most spin changed by up to 7% in a cell twice as large (5 centres, in SiC, AlN, Si₃N₄ and HfO₂), by up to 3% with a higher cutoff and finer grids (9 centres), and by under 1% when relaxed further (10). In the first two of those tests, weaker couplings changed by up to 11% and 6%. All of those were at the Γ point. For five more centres in smaller cells of InGaZnO₄, In₂O₃ and ZnO, three of them at a mean-value point, the higher cutoff and finer grids changed none by over 4%. In narrower gaps the spin reaches further, and the errors are larger: for Se⁺ in Si, in PBEsol, 512 sites on a mesh changed the nearest Si's coupling by about 20%, and a weaker one by over a factor of two. Each PAW file was tested on a few small radicals or free ions, against all-electron X2C in PySCF in the same functional, with the coupling's operator by our own code. Each isotope below has VASP's error in a for the worst test with s-like spin, and for the worst with pure p or d spin, whose a comes from polarisation alone, where there was such a test. Those errors are percentages of the all-electron HSE06 value, and a positive one lies on the side away from zero. With p or d spin, much of r²SCAN's and PBEsol's difference from HSE06 in a is this error in the core's treatment, so b and the atoms' spins compare the functionals more fairly. The field gradients weren't tested in that way. Quadrupole couplings of B, Zn, Ga, Ge and In may be somewhat off. Searching 61 defects again, with three times the random moves, found a lower state at 7 of their 183 stable charges (4%).", "definitions": "Couplings are for H = S·A·I, with the state's whole spin S, and include the sign of the isotope's magnetic moment. The isotropic part a is the contact term. The axial part b is half of the dipolar principal value of largest size, so an axial tensor has a + 2b along its axis and a − b across it. At g = 2, 28.0 MHz splits a line by 1 mT. Vzz is the electric field gradient's principal value of largest size, and η is |Vxx − Vyy|/|Vzz|. In the methods other than HSE06, b and Vzz are from the principal values whose axes lie nearest to HSE06's. An atom's spin is the net spin, in electrons, of all the space that is nearer to it than to any other atom, so a vacancy's is shared among its neighbours. The parts by angular momentum are those within its PAW sphere, which misses much of a diffuse orbital and can take in some of a neighbour's. Places are in Å from the defect's middle. They and the axes are in the Cartesian frame of the primitive cell below. A small v is a vacancy.", "notes": ["Spin lies in the d shell of Au. Except in high-spin d⁵ and octahedral d³, the missing orbital term can change its couplings by up to a factor of three, or even their sign.", "The energy changes little in HSE06 as the spin is shared otherwise among its atoms, so a real centre may share it otherwise, or show an average."], "structure_in_HSE06": {"in_words": "One Au lies on a 4-fold site of Si, with 3 Si at 2.36 to 2.40 Å. One N lies 0.56 Å from a 4-fold site of Si, with 3 Si at 1.84 Å. Those two atoms are 3.09 Å apart.", "atoms_as_element_x_y_z_spin": ["Au 0.87 -0.87 0.93 0.21", "N -0.87 0.87 -0.93 0.01", "Si -1.75 -0.49 -1.80 0.00", "Si 0.49 1.75 -1.80 0.00", "Si -1.74 1.75 0.43 0.01", "Si -0.61 -2.29 2.09 0.06", "Si 2.29 0.61 2.09 0.06", "Si 2.19 -2.19 -0.57 0.25"]}, "spin_on_all_atoms_by_element": {"HSE06": {"Au": 0.21, "N": 0.01, "Si": 0.78}, "DD-PBE0": {"Au": 0.2, "N": 0.01, "Si": 0.8}, "r²SCAN": {"Au": 0.2, "N": 0.01, "Si": 0.8}, "PBEsol": {"Au": 0.17, "N": 0.01, "Si": 0.83}, "PBEsol on the mesh": {"Au": 0.18, "N": 0.01, "Si": 0.82}}, "isotopes": {"¹⁹⁷Au": {"I": "3/2", "γ/2π_MHz/T": 0.741, "Q_barn": 0.547, "natural_abundance_percent": 100.0, "tests_on_radicals": {"with pure d spin": {"all_electron_a_in_HSE06_MHz": -179, "VASP's_error_percent": {"HSE06": -9, "PBEsol": 14}}, "with s-like spin": {"all_electron_a_in_HSE06_MHz": 2786, "VASP's_error_percent": {"HSE06": 5, "r²SCAN": 8, "PBEsol": 12}}, "VASP's_error_in_b_in_HSE06_percent": 25}}, "¹⁴N": {"I": "1", "γ/2π_MHz/T": 3.078, "Q_barn": 0.02044, "natural_abundance_percent": 99.632, "tests_on_radicals": {"with s-like spin": {"all_electron_a_in_HSE06_MHz": 127, "VASP's_error_percent": {"HSE06": 2, "r²SCAN": 13, "PBEsol": 5}}, "with pure p spin": {"all_electron_a_in_HSE06_MHz": 26.2, "VASP's_error_percent": {"HSE06": 6, "r²SCAN": 67, "PBEsol": 22}}, "VASP's_error_in_b_in_HSE06_percent": 3}}, "²⁹Si": {"I": "1/2", "γ/2π_MHz/T": -8.465, "natural_abundance_percent": 4.6832, "tests_on_radicals": {"with s-like spin": {"all_electron_a_in_HSE06_MHz": -416, "VASP's_error_percent": {"HSE06": 1, "r²SCAN": -5, "PBEsol": 2}}, "with pure p spin": {"all_electron_a_in_HSE06_MHz": -145, "VASP's_error_percent": {"HSE06": 3, "r²SCAN": -15, "PBEsol": 8}}, "VASP's_error_in_b_in_HSE06_percent": -1}}}, "about_the_shells": "No symmetry was imposed on the runs. The approximate point group has those of the crystal's operations that keep the nearby atoms within 0.07 Å (0.2 Å in a flexible network, if its bonds match), and the main spins and their couplings within 15%, in HSE06 or on a mesh if one was run. Spins and tensors are averaged over it, since the supercell and its k-point often have less symmetry than the defect. Where they split like nuclei by more than that, the group found is too low. A shell is the nuclei of one element that lie about as far from the defect's middle and whose principal values match within about 5% of the largest, by symmetry or by chance. Its values are their mean, and its place, neighbours and axis are those of one of them. Only the defect's own atoms, those with the most spin and the most strongly coupled are given, and none that lies nearly as close to the defect's image in the next cell. The values are for one frozen structure, whose spin can be gathered on fewer atoms than ESR finds. A real centre that hops or tunnels between like distortions shows their average, and one on another of the host's sites may differ.", "approximate_point_group": "Cs", "shells": [{"nucleus": "¹⁹⁷Au", "count": 1, "role": "the defect's own", "place_Å": "0.87 -0.87 0.93", "from_the_nearest_atom_with_the_most_spin_Å": 2.4, "neighbours": "3 Si at 2.36 to 2.40 Å", "spin_on_each_atom": {"HSE06": 0.21, "DD-PBE0": 0.195, "r²SCAN": 0.197, "PBEsol": 0.165, "PBEsol on the mesh": 0.177}, "spin_in_its_sphere_in_HSE06": {"s": -0.002, "p": 0.085, "d": 0.053}, "isotropic_a_MHz": {"HSE06": -34.8, "DD-PBE0": -22.0, "r²SCAN": -36.9, "PBEsol": -6.62, "PBEsol on the mesh": -5.02}, "core's_part_of_a_in_HSE06_MHz": -6.9, "axial_b_MHz": {"HSE06": 20.4, "DD-PBE0": 18.9, "r²SCAN": 19.5, "PBEsol": 15.9, "PBEsol on the mesh": 16.4}, "principal_values_in_HSE06_MHz": [-58.5, -52.0, 6.09], "axis_of_b_in_HSE06": "-0.46 0.46 0.77"}, {"nucleus": "¹⁴N", "count": 1, "role": "the defect's own", "place_Å": "-0.87 0.87 -0.93", "from_the_nearest_atom_with_the_most_spin_Å": 4.34, "neighbours": "3 Si at 1.84 Å", "spin_on_each_atom": {"HSE06": 0.006, "DD-PBE0": 0.007, "r²SCAN": 0.007, "PBEsol": 0.008, "PBEsol on the mesh": 0.007}, "spin_in_its_sphere_in_HSE06": {"p": 0.003}, "isotropic_a_MHz": {"HSE06": 0.39, "DD-PBE0": 0.63, "r²SCAN": 0.94, "PBEsol": 1.54, "PBEsol on the mesh": 0.46}, "core's_part_of_a_in_HSE06_MHz": -0.2, "axial_b_MHz": {"HSE06": 0.27, "DD-PBE0": 0.31, "r²SCAN": 0.31, "PBEsol": 0.34, "PBEsol on the mesh": 0.27}, "principal_values_in_HSE06_MHz": [0.93, 0.15, 0.08], "axis_of_b_in_HSE06": "-0.33 0.33 0.89", "quadrupole_coupling_eQVzz/h_MHz": {"HSE06": -3.24, "DD-PBE0": -3.11, "r²SCAN": -3.14, "PBEsol": -2.86, "PBEsol on the mesh": -2.87}, "η_in_HSE06": 0.01}, {"nucleus": "²⁹Si", "count": 1, "role": "the one with the most spin in HSE06", "place_Å": "2.19 -2.19 -0.57", "neighbours": "3 Si at 2.34 Å and 1 Au at 2.40 Å", "spin_on_each_atom": {"HSE06": 0.252, "DD-PBE0": 0.23, "r²SCAN": 0.243, "PBEsol": 0.188, "PBEsol on the mesh": 0.196}, "spin_in_its_sphere_in_HSE06": {"s": 0.021, "p": 0.093}, "isotropic_a_MHz": {"HSE06": -180, "DD-PBE0": -154, "r²SCAN": -173, "PBEsol": -121, "PBEsol on the mesh": -135}, "axial_b_MHz": {"HSE06": -29.5, "DD-PBE0": -27.0, "r²SCAN": -28.0, "PBEsol": -22.4, "PBEsol on the mesh": -22.6}, "principal_values_in_HSE06_MHz": [-239, -151, -150], "axis_of_b_in_HSE06": "-0.56 0.56 0.61"}, {"nucleus": "²⁹Si", "count": 2, "place_Å": "0.86 1.89 3.43", "from_the_nearest_atom_with_the_most_spin_Å": 5.87, "neighbours": "4 Si at 2.34 to 2.37 Å", "spin_on_each_atom": {"HSE06": 0.041, "DD-PBE0": 0.041, "r²SCAN": 0.04, "PBEsol": 0.039, "PBEsol on the mesh": 0.041}, "spin_in_its_sphere_in_HSE06": {"s": 0.004, "p": 0.011, "d": 0.003}, "isotropic_a_MHz": {"HSE06": -33.2, "DD-PBE0": -31.5, "r²SCAN": -35.5, "PBEsol": -28.7, "PBEsol on the mesh": -34.6}, "axial_b_MHz": {"HSE06": -4.05, "DD-PBE0": -3.95, "r²SCAN": -4.0, "PBEsol": -3.53, "PBEsol on the mesh": -3.68}, "principal_values_in_HSE06_MHz": [-41.3, -29.9, -28.5], "axis_of_b_in_HSE06": "0.64 -0.51 -0.57"}, {"nucleus": "²⁹Si", "count": 2, "place_Å": "4.89 -2.16 -3.32", "from_the_nearest_atom_with_the_most_spin_Å": 3.85, "neighbours": "4 Si at 2.36 Å", "spin_on_each_atom": {"HSE06": 0.027, "DD-PBE0": 0.027, "r²SCAN": 0.028, "PBEsol": 0.025, "PBEsol on the mesh": 0.028}, "spin_in_its_sphere_in_HSE06": {"s": 0.003, "p": 0.01, "d": 0.001}, "isotropic_a_MHz": {"HSE06": -24.4, "DD-PBE0": -23.8, "r²SCAN": -27.8, "PBEsol": -23.1, "PBEsol on the mesh": -24.9}, "axial_b_MHz": {"HSE06": -3.4, "DD-PBE0": -3.37, "r²SCAN": -3.47, "PBEsol": -3.08, "PBEsol on the mesh": -3.11}, "principal_values_in_HSE06_MHz": [-31.2, -21.3, -20.7], "axis_of_b_in_HSE06": "-0.59 0.56 0.59"}, {"nucleus": "²⁹Si", "count": 2, "place_Å": "-0.61 -2.29 2.09", "from_the_nearest_atom_with_the_most_spin_Å": 3.87, "neighbours": "3 Si at 2.30 to 2.34 Å and 1 Au at 2.36 Å", "spin_on_each_atom": {"HSE06": 0.063, "DD-PBE0": 0.06, "r²SCAN": 0.059, "PBEsol": 0.052, "PBEsol on the mesh": 0.057}, "spin_in_its_sphere_in_HSE06": {"s": 0.002, "p": 0.018, "d": 0.004}, "isotropic_a_MHz": {"PBEsol": -7.24, "PBEsol on the mesh": -13.1}, "axial_b_MHz": {"HSE06": -6.36, "DD-PBE0": -5.9, "r²SCAN": -5.99, "PBEsol": -4.93, "PBEsol on the mesh": -5.44}, "principal_values_in_HSE06_MHz": [-26.6, -8.13, -6.82], "axis_of_b_in_HSE06": "-0.62 -0.44 0.65"}, {"nucleus": "²⁹Si", "count": 2, "place_Å": "-3.27 -2.17 4.83", "from_the_nearest_atom_with_the_most_spin_Å": 7.68, "neighbours": "4 Si at 2.35 to 2.36 Å", "spin_on_each_atom": {"HSE06": 0.023, "DD-PBE0": 0.023, "r²SCAN": 0.023, "PBEsol": 0.021, "PBEsol on the mesh": 0.023}, "spin_in_its_sphere_in_HSE06": {"s": 0.002, "p": 0.008, "d": 0.001}, "isotropic_a_MHz": {"HSE06": -21.1, "DD-PBE0": -20.6, "r²SCAN": -23.0, "PBEsol": -21.1, "PBEsol on the mesh": -22.3}, "axial_b_MHz": {"HSE06": -2.65, "DD-PBE0": -2.57, "r²SCAN": -2.64, "PBEsol": -2.24, "PBEsol on the mesh": -2.33}, "principal_values_in_HSE06_MHz": [-26.4, -18.8, -18.1], "axis_of_b_in_HSE06": "-0.58 -0.53 0.62"}, {"nucleus": "²⁹Si", "count": 1, "place_Å": "4.90 -4.90 -0.60", "from_the_nearest_atom_with_the_most_spin_Å": 3.84, "neighbours": "4 Si at 2.36 Å", "spin_on_each_atom": {"HSE06": 0.02, "DD-PBE0": 0.021, "r²SCAN": 0.021, "PBEsol": 0.022, "PBEsol on the mesh": 0.02}, "spin_in_its_sphere_in_HSE06": {"s": 0.002, "p": 0.007}, "isotropic_a_MHz": {"HSE06": -16.3, "DD-PBE0": -15.4, "r²SCAN": -17.9, "PBEsol": -13.9, "PBEsol on the mesh": -17.0}, "axial_b_MHz": {"HSE06": -2.58, "DD-PBE0": -2.7, "r²SCAN": -2.77, "PBEsol": -2.78, "PBEsol on the mesh": -2.52}, "principal_values_in_HSE06_MHz": [-21.5, -14.0, -13.6], "axis_of_b_in_HSE06": "-0.54 0.54 0.65"}], "agreement_between_methods": {"about": "Each is against HSE06. The overlap is 1 − Σ|s − s′|/Σ(|s| + |s′|) over all atoms, and is 1 where their spins are the same. The counts and the mean are over the shells above that have a principal value of 5 MHz or more in HSE06, and the mean is of the changes' sizes, in the principal value whose axis lies nearest to that of HSE06's largest.", "DD-PBE0": {"overlap_of_the_atoms'_spins": 0.96, "shells_with_the_same_sign_of_a": "7 of 7", "same_strongest_shell": true, "mean_change_in_the_largest_principal_value_percent": 10}, "r²SCAN": {"overlap_of_the_atoms'_spins": 0.96, "shells_with_the_same_sign_of_a": "7 of 7", "same_strongest_shell": true, "mean_change_in_the_largest_principal_value_percent": 7}, "PBEsol": {"overlap_of_the_atoms'_spins": 0.85, "shells_with_the_same_sign_of_a": "7 of 7", "same_strongest_shell": true, "mean_change_in_the_largest_principal_value_percent": 22}}, "host_crystal": {"space_group": "Fd-3m", "primitive_cell_Å": ["0.0000 2.7221 -2.7221", "-2.7221 -2.7221 0.0000", "0.0000 2.7221 2.7221"], "supercell_matrix": [[-3, -6, -3], [-3, 0, 3], [-3, 0, -3]], "nearest_image_Å": 16.3}, "run_times": ["a rough start in PBEsol or PBEsol+U, an HSE06 relaxation, and the couplings in HSE06 and then in the three other methods, and in PBEsol on a mesh, in VASP (216 atoms): 7,985 s on 32 vCPUs (AMD EPYC)."]}